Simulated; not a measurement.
{"formula": "SrRuF6", "space_group": "R-3m", "property": "band gap", "method": {"name": "HSE06, without phonons or spin–orbit coupling", "program": "dft", "known_error": "In our one test on a magnet of a 4d or 5d metal HSE06's gap was about 2 eV wider than the measured one, and in 44 magnetic insulators of 3d metals it missed by 0.7 eV on average."}, "notes": ["Whether the gap is direct is judged in the zone of the magnetic cell, which is twice as large as the crystal's primitive cell and folds its bands.", "The remaining notes are on the crystal's structure and ground state.", "r²SCAN can choose the wrong magnetic order, or give one to a crystal that really has none."], "caution": "The crystal's structure or ground state is in some doubt; see the notes after the results.", "structure": {"cell": {"a": 7.235, "c": 7.005}, "sites": [["Sr", "3a", 0, 0, 0], ["Ru", "3b", 0, 0, 0.5], ["F", "18h", 0.1209, 0.8791, 0.6683]], "relaxed_in": "r²SCAN", "starting_structure": "a calculated one from the Alexandria database"}, "values": {"band_gap_eV": 2.47, "gap_type": "indirect", "least_direct_gap_eV": 2.54}, "ground_state": {"method": "r²SCAN", "program": "dft", "energy_above_hull_meV_per_atom": 0, "band_gap_eV": 0.66, "magnetic_order": "antiferromagnetic"}, "notes_on_the_results": {"notes": ["The remaining notes are on the crystal's structure and ground state.", "In its magnetic order, a distortion strains the crystal by up to 2.2% and shifts atoms by up to 0.03 Å, which is averaged out in the structure that is given.", "The ground state leaves out spin–orbit coupling, which is strong on Ru, and can change or remove the moments, and with them the order and any gap."]}, "run_times": {"this_property": ["HSE06 single point with band energies (16 atoms, 45 k-points, bands at 7 k-points, spin-polarised): 52 s on 16 vCPUs (AMD EPYC)."]}}